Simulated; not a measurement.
{"formula": "CsK2F3", "space_group": "P-3m1", "property": "orbital make-up of the electronic states", "method": {"name": "r²SCAN, with Löwdin's projections of the states", "program": "our DFT code", "known_error": "In our tests on 61 crystals, our DFT code and VASP agreed within 0.05 eV on a centre and 1 point on a share nine times in ten, but another choice of orbitals often changes a share by 10 to 60% of itself, and typically moves a centre by 0.1 eV, or by 0.3 for an early metal's d and 0.7 for a metal's p."}, "notes": ["Our DFT code projects the states on free atoms' orbitals, made orthogonal by Löwdin's method, and our own script averages over energy, so counts and shares are approximate.", "A shell's centre is the mean energy of the middle 80% of its filled states, over all its element's atoms, and its marks are the means around their 10% and 90% points. Its count includes its share of the bonds, so a formally empty shell has one too.", "What a shell has below the lowest energy that is counted, as in the 2s bands of N, O and F, is left out, so its count can be short.", "Energies are from the valence-band top, and states are counted down to −12 eV, or −17 for Cs 5p and K 3p. A shell may have gaps between its marks, so its centre is a mean and needn't be a level. Weight in a distant band can pull a mark far out, and the centre too.", "The shares of the highest filled and the lowest empty state are means over any states that are degenerate with them. Those within 0.3 eV can differ, since a flatter band nearby can outweigh that state.", "The empty d shell of Cs isn't projected on, so the other atoms' shares take in part of that weight.", "These states are calculated without spin–orbit coupling, which would split Cs 5p.", "The remaining notes are on the crystal's structure and ground state.", "The gap of a halide in r²SCAN is typically 25 to 35% too narrow, by our tests."], "caution": "Some of these results are doubtful; see the notes after them.", "structure": {"cell": {"a": 3.918, "c": 9.649}, "sites": [["Cs", "1a", 0, 0, 0], ["K", "2d", "1/3", "2/3", 0.3477], ["F", "1b", 0, 0, 0.5], ["F", "2d", "1/3", "2/3", 0.8048]], "relaxed_in": "r²SCAN", "starting_structure": "a calculated one from the Open Quantum Materials Database"}, "values": {"filled_shells": {"Cs 5p": {"electrons_per_atom": 5.9, "centre_eV": -5.27, "lower_mark_eV": -6.0, "upper_mark_eV": -4.3}, "K 3p": {"electrons_per_atom": 6.0, "centre_eV": -9.81, "lower_mark_eV": -10.0, "upper_mark_eV": -9.7}, "F 2p": {"electrons_per_atom": 5.8, "centre_eV": -0.3, "lower_mark_eV": -0.6, "upper_mark_eV": -0.1}}, "shares_within_0.3_eV_of_the_valence_band_top_percent": {"F 2p": 96, "the rest": 4}, "shares_within_0.3_eV_of_the_conduction_band_bottom_percent": {"F 2p": 1, "the rest": 99}, "shares_of_the_highest_filled_state_percent": {"F 2p": 94, "the rest": 6}, "shares_of_the_lowest_empty_state_percent": {"the rest": 100}}, "ground_state": {"method": "r²SCAN", "program": "our DFT code", "energy_above_hull_meV_per_atom": 20, "magnetic_order": "none"}, "notes_on_the_results": {"notes": ["The highest energy at which Cs 5p holds most of the states is −4.55 eV, and the next band begins 3.75 eV above that. The highest energy at which K 3p holds most of the states is −9.65 eV, and the next band begins 3.40 eV above that.", "The rest of the states lies in shells that aren't named, such as most elements' outer s, or in no orbital, as between the atoms. At the conduction-band bottom it is so large that the named shells are a poor description. Most metals' empty p shells aren't projected on, so their neighbours' counts and shares take in part of that weight."]}, "run_times": {"this_property": ["Our DFT code, r²SCAN single point with density of states (6 atoms, 192 k-points, 1,536-point k-mesh for the density of states): 23 s on 4 vCPUs (Intel Xeon)."]}}